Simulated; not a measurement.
{"material": "amorphous In₆₄Sn₃₆ oxide", "family": "amorphous oxide semiconductors", "design": {"base": "In", "second": "Sn", "second_percent": 36, "third": null, "third_percent": 0, "fourth": null, "fourth_percent": 0}, "nominal_atomic_percent": {"In": 23.88, "O": 62.69, "Sn": 13.43}, "method": "One cell of this glass, which learned potentials quenched from the melt and DFT then relaxed. One cell's values scatter about the glass's. Springs kept the hot anions from pairing. So fast a quench leaves more disorder than a real glass has, and the composition may really crystallise or unmix. VASP then calculated the cells in r²SCAN+rVV10 at one k-point, without spin. A cell counts as relaxed if no force is over 0.15 eV/Å. A learned potential proposes how the ions follow a strain or a field, and directions in which it slides are pinned. That can leave one cell's modulus a fifth too high. The moduli are Voigt's averages, an upper bound. Neighbours are counted within 1.32 times the cation's usual distance to its three nearest anions, and their means are over the cations. The mean bond length averages each kind of bond's median. The formation energy is from the elements' crystals and molecules, whose runs had their own cutoff and k-meshes, with no correction. The electrons' responses are plain r²SCAN's. ε∞ is from our DFT code, by perturbation theory on a 3×3×3 mesh, with the cells as VASP had relaxed them. The ions' part of κ is VASP's, with Born charges from a finite field at one k-point. The spectrum is VASP's, of independent electrons on a 3×3×3 mesh, with the empty bands raised by HSE06's shift. Tauc's line is fitted where α is 30,000 to 200,000 per cm, and no gap is given where it ends well below the cells' lowest transitions. The index is at 633 nm, from our DFT code's ε∞, with that spectrum's dispersion.", "check_against_measurements": {"summary": "Against measurements on dense films and bulk glasses of oxides and oxynitrides, this method's mean error, and its root-mean-square error in a change, were: density 1% low and 5% (45 cases); Young's modulus 18% low and 21% (29 cases); index 1% high and 3% (34 cases); dielectric constant κ 3% low and 37% (76 cases); Tauc gap 13% low and 23% (31 cases, and 1 with no value). Over amorphous materials of all sorts, they were 1% high and 2% for 50 bond lengths, and 1% high and 13% for 53 coordination numbers. No formation energy or thermal conductivity was compared. Those cases had ε∞ from VASP's finite field at one k-point, so the index and κ with our DFT code's ε∞ haven't been compared with measurements.", "properties": {"density": {"bar": "met", "least_change_taken_as_resolved": "12%"}, "Young's modulus": {"bar": "missed, with an error in a change of 21% (23% among films), against a bar of 11% and 64% for predicting no change", "least_change_taken_as_resolved": "26%"}, "refractive index": {"bar": "missed, with an error in a change of 4.1% among films, against a bar of 3.5% and 19% for predicting no change", "least_change_taken_as_resolved": "7%"}, "dielectric constant κ": {"bar": "missed, with an error in a change of 37% (45% among films), against a bar of 15% and 90% for predicting no change", "least_change_taken_as_resolved": "57%"}, "mean bond length": {"bar": "missed, with an error in a change of 2.7% among films, against a bar of 2% and 22% for predicting no change", "least_change_taken_as_resolved": "4%"}, "mean coordination number": {"bar": "missed, with an error in a change of 13% (15% among films), against a bar of 10% and 69% for predicting no change", "least_change_taken_as_resolved": "17%"}}}, "atoms_in_the_cell": {"In": 24, "O": 62, "Sn": 13}, "density_g_per_cm3": 6.661, "youngs_modulus_gpa": 116.618, "mean_coordination": 5.676, "mean_bond_length_angstrom": 2.125, "formation_energy_ev_per_atom": -1.77, "static_dielectric_constant": 14.816, "refractive_index": 2.155, "bulk_modulus_gpa": 110.863, "shear_modulus_gpa": 44.017, "electronic_dielectric_constant": 4.37, "hse06_gap_between_levels_at_gamma_ev": 2.176, "failures": [], "structure_from_the_learned_potential": {"cubic_cell_side_angstrom": 10.979, "positions_angstrom": {"In": [[8.454, 7.537, 6.505], [9.44, 4.053, 7.086], [0.89, 3.909, 4.421], [5.265, 8.237, 5.758], [10.355, 7.806, 9.143], [3.523, 1.43, 9.94], [7.495, 5.713, 9.725], [2.463, 2.47, 1.829], [1.722, 4.243, 9.787], [3.696, 5.47, 3.673], [4.686, 4.732, 0.473], [6.523, 7.304, 2.217], [0.566, 10.361, 10.515], [10.24, 9.173, 2.332], [4.136, 6.625, 8.694], [0.719, 1.668, 7.546], [5.946, 10.235, 8.071], [2.681, 0.872, 4.807], [1.374, 6.297, 6.744], [5.013, 10.81, 2.416], [3.307, 3.503, 6.698], [9.389, 6.183, 1.068], [8.192, 4.269, 3.841], [7.777, 9.464, 0.181]], "O": [[9.418, 0.046, 3.847], [8.195, 1.929, 9.759], [2.602, 7.114, 2.526], [5.495, 5.772, 9.906], [6.857, 2.924, 2.731], [8.791, 4.502, 10.935], [2.181, 4.309, 2.762], [9.905, 8.988, 10.933], [7.022, 9.169, 6.393], [9.242, 8.506, 4.744], [7.794, 10.042, 9.179], [10.572, 7.569, 6.951], [7.602, 4.198, 8.112], [5.153, 3.659, 7.725], [8.149, 5.939, 2.716], [2.853, 5.804, 10.836], [10.779, 3.813, 8.796], [7.273, 3.151, 5.416], [1.415, 10.85, 6.435], [9.458, 10.183, 6.799], [8.017, 5.608, 5.746], [5.192, 5.656, 2.2], [6.347, 8.417, 3.964], [6.35, 0.314, 4.045], [8.554, 6.971, 8.528], [5.542, 6.535, 7.051], [1.637, 2.492, 5.826], [0.757, 3.048, 0.352], [5.335, 0.925, 9.265], [7.092, 1.056, 7.394], [5.009, 4.272, 4.899], [3.889, 7.298, 4.673], [0.051, 10.963, 1.47], [3.39, 3.154, 0.109], [8.155, 9.156, 2.253], [4.914, 8.685, 9.396], [3.502, 10.179, 3.835], [6.657, 0.247, 1.001], [0.124, 6.292, 10.488], [1.964, 8.786, 0.338], [6.14, 3.258, 10.694], [7.635, 7.25, 0.33], [2.44, 5.09, 5.374], [1.264, 1.66, 3.319], [1.761, 8.328, 5.869], [0.497, 9.464, 8.614], [2.377, 7.578, 8.3], [2.643, 5.063, 8.062], [9.735, 1.984, 7.001], [2.689, 10.537, 9.425], [4.179, 1.804, 3.048], [10.838, 4.955, 5.949], [10.89, 7.164, 2.09], [3.587, 0.26, 0.792], [2.373, 2.432, 8.541], [4.308, 1.752, 5.805], [10.018, 3.248, 3.609], [4.221, 9.708, 6.889], [9.2, 2.04, 1.181], [5.146, 8.916, 1.367], [0.704, 9.451, 3.847], [10.606, 0.993, 9.4]], "Sn": [[7.22, 2.115, 0.925], [10.32, 1.41, 2.756], [9.968, 2.855, 10.399], [10.879, 9.334, 5.758], [3.83, 9.409, 10.888], [5.693, 2.274, 4.402], [7.764, 9.853, 4.262], [6.475, 2.49, 8.715], [8.882, 0.502, 8.167], [2.485, 8.497, 3.936], [2.37, 9.465, 7.689], [6.306, 4.755, 6.431], [1.526, 6.905, 0.873]]}}, "structure_relaxed_by_dft": {"cubic_cell_side_angstrom": 10.967, "positions_angstrom": {"In": [[8.445, 7.524, 6.496], [9.432, 4.056, 7.078], [0.888, 3.905, 4.408], [5.266, 8.235, 5.749], [10.352, 7.789, 9.131], [3.514, 1.433, 9.927], [7.481, 5.703, 9.716], [2.463, 2.455, 1.823], [1.712, 4.244, 9.774], [3.692, 5.463, 3.67], [4.678, 4.725, 0.482], [6.515, 7.298, 2.218], [0.562, 10.353, 10.497], [10.248, 9.152, 2.313], [4.126, 6.621, 8.693], [0.713, 1.657, 7.531], [5.942, 10.217, 8.069], [2.679, 0.873, 4.807], [1.372, 6.292, 6.727], [5.011, 10.794, 2.42], [3.296, 3.5, 6.701], [9.379, 6.16, 1.076], [8.184, 4.264, 3.844], [7.774, 9.447, 0.177]], "O": [[9.415, 0.073, 3.874], [8.182, 1.923, 9.731], [2.608, 7.109, 2.52], [5.484, 5.772, 9.906], [6.845, 2.926, 2.73], [8.776, 4.484, 10.929], [2.176, 4.306, 2.738], [9.906, 8.967, 10.928], [7.022, 9.158, 6.4], [9.238, 8.491, 4.733], [7.797, 10.031, 9.17], [10.563, 7.562, 6.936], [7.591, 4.193, 8.104], [5.138, 3.657, 7.729], [8.132, 5.931, 2.716], [2.863, 5.805, 10.816], [10.76, 3.816, 8.787], [7.267, 3.142, 5.424], [1.413, 10.838, 6.419], [9.448, 10.188, 6.767], [8.0, 5.607, 5.732], [5.192, 5.653, 2.204], [6.344, 8.425, 3.955], [6.361, 0.325, 4.037], [8.554, 6.945, 8.515], [5.534, 6.528, 7.049], [1.628, 2.496, 5.821], [0.75, 3.035, 0.355], [5.326, 0.914, 9.265], [7.067, 1.049, 7.37], [5.011, 4.271, 4.896], [3.892, 7.285, 4.675], [0.073, 10.955, 1.468], [3.377, 3.157, 0.101], [8.164, 9.171, 2.251], [4.913, 8.683, 9.394], [3.51, 10.165, 3.843], [6.639, 0.237, 0.993], [0.133, 6.266, 10.469], [1.954, 8.767, 0.333], [6.12, 3.248, 10.686], [7.631, 7.243, 0.333], [2.438, 5.084, 5.361], [1.265, 1.654, 3.322], [1.765, 8.314, 5.859], [0.485, 9.464, 8.592], [2.368, 7.576, 8.305], [2.632, 5.065, 8.05], [9.715, 1.99, 6.983], [2.679, 10.528, 9.415], [4.176, 1.806, 3.052], [10.811, 4.966, 5.92], [10.885, 7.133, 2.102], [3.565, 0.267, 0.803], [2.363, 2.429, 8.53], [4.303, 1.75, 5.811], [10.01, 3.258, 3.57], [4.213, 9.697, 6.887], [9.18, 2.002, 1.171], [5.121, 8.897, 1.376], [0.714, 9.437, 3.832], [10.592, 0.993, 9.387]], "Sn": [[7.203, 2.109, 0.929], [10.314, 1.407, 2.746], [9.951, 2.843, 10.384], [10.87, 9.324, 5.741], [3.819, 9.402, 10.881], [5.688, 2.269, 4.409], [7.771, 9.853, 4.258], [6.461, 2.482, 8.704], [8.863, 0.505, 8.143], [2.494, 8.486, 3.931], [2.363, 9.456, 7.682], [6.297, 4.752, 6.432], [1.526, 6.884, 0.873]]}}, "run_times": ["melt and quench on the learned potential PET-MAD-S 1.6 (99 atoms): 5,874 s on 4 vCPUs (Intel Xeon).", "melt and quench on the learned potential PET-MAD-S 1.6, 2 runs (99 atoms): 2,923 to 5,347 s each on 16 vCPUs (AMD EPYC).", "r²SCAN response to a field in our DFT code, 4 runs (99 to 102 atoms): 30 to 36 s each on one H100."]}